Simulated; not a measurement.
{"formula": "C21H14O2S", "space_group": "P2_1", "property": "spin–orbit splittings at the band edges", "method": {"name": "r²SCAN with spin–orbit coupling", "program": "dft", "known_error": "In our tests on 11 semiconductors with no atom heavier than tellurium, r²SCAN's split-off energies were typically 5% under the measured ones (in Carrier and Wei, arXiv:cond-mat/0403409), while its gaps are usually too narrow, and its spin splittings have had only one test against measurement (Sakano et al., arXiv:1205.3005)."}, "notes": ["The bands, and so the gap, were made self-consistent with spin–orbit coupling, with no atom moved.", "Coordinates of k are in the reciprocal axes of the conventional cell."], "caution": "The crystal's structure or ground state is in some doubt; see the notes after the results.", "values": {"r²SCAN_gap_without_the_coupling_eV": 1.13, "r²SCAN_gap_with_the_coupling_eV": 1.13, "valence_top_at": "zone-boundary point k = (0.5, 0, −0.5)", "conduction_bottom_at": "zone-boundary point k = (0, 0.5, 0)", "valence_spin_splitting_meV": 0, "valence_spin_splitting_coefficient_α_eV_Å": "under 0.05", "conduction_spin_splitting_meV": 0}, "structure": {"cell": {"a": 7.921, "b": 5.795, "c": 16.715, "beta": 97.81}, "sites": [["C", "2a", 0.0209, 0, 0.13], ["C", "2a", 0.0288, 0.7861, 0.1786], ["C", "2a", 0.1102, 0.2689, 0.5996], ["C", "2a", 0.1076, 0.225, 0.7841], ["C", "2a", 0.1425, 0.3196, 0.5232], ["C", "2a", 0.1442, 0.6192, 0.8897], ["C", "2a", 0.1566, 0.8089, 0.9412], ["C", "2a", 0.1642, 0.0552, 0.6352], ["C", "2a", 0.1904, 0.652, 0.186], ["C", "2a", 0.2263, 0.1599, 0.4781], ["C", "2a", 0.2492, 0.8969, 0.5939], ["C", "2a", 0.2577, 0.2071, 0.3986], ["C", "2a", 0.2728, 0.3528, 0.797], ["C", "2a", 0.2802, 0.9443, 0.5143], ["C", "2a", 0.2859, 0.5501, 0.8538], ["C", "2a", 0.3087, 0.9304, 0.9566], ["C", "2a", 0.339, 0.048, 0.3561], ["C", "2a", 0.3643, 0.7849, 0.4693], ["C", "2a", 0.3933, 0.8355, 0.3919], ["C", "2a", 0.4377, 0.6734, 0.8688], ["C", "2a", 0.4489, 0.8632, 0.9201], ["H", "2a", 0.0396, 0.3894, 0.6322], ["H", "2a", 0.0458, 0.8607, 0.9682], ["H", "2a", 0.1007, 0.4829, 0.4956], ["H", "2a", 0.1754, 0.5003, 0.1465], ["H", "2a", 0.2231, 0.5865, 0.2475], ["H", "2a", 0.2168, 0.3718, 0.3719], ["H", "2a", 0.2944, 0.7567, 0.1697], ["H", "2a", 0.2918, 0.7337, 0.6216], ["H", "2a", 0.317, 0.0766, 0.9971], ["H", "2a", 0.3637, 0.0853, 0.2952], ["H", "2a", 0.4065, 0.6223, 0.4971], ["H", "2a", 0.4329, 0.4595, 0.0681], ["H", "2a", 0.4608, 0.7141, 0.3584], ["H", "2a", 0.4536, 0.1191, 0.1593], ["O", "2a", 0.1508, 0.0811, 0.1083], ["O", "2a", 0.3941, 0.2934, 0.764], ["S", "2a", 0.0994, 0.9704, 0.7276]], "relaxed_in": "r²SCAN+rVV10", "starting_structure": "a measured one from the Crystallography Open Database"}, "ground_state": {"method": "r²SCAN+rVV10", "program": "dft", "energy_above_hull_meV_per_atom": 199, "magnetic_order": "none"}, "notes_on_the_results": {"notes": ["Without the coupling, neither edge is a threefold level that lies clear of the other bands, so no split-off energy is given.", "Spins at the valence edge: the band's two branches lie within 1 meV of each other. Near the zone-boundary point k = (0.5, 0, −0.5) they have no splitting that is linear in k, or one with a coefficient under 0.05 eV Å.", "Spins at the conduction edge: the band's two branches lie within 1 meV of each other. At the zone-boundary point k = (0, 0.5, 0) the level is fourfold, or nearly, so no one linear coefficient describes it.", "The remaining notes are on the crystal's structure and ground state.", "In our tests on crystals of molecules, so narrow a gap in r²SCAN+rVV10 was typically 25 to 40% narrower than HSE06's, which may itself be too narrow."]}, "run_times": {"this_property": ["r²SCAN single point, 2 runs (76 atoms): 14 s (12 k-points) and 33 s (60 k-points) on 16 vCPUs (Intel Xeon).", "r²SCAN single point with band energies, 3 runs (76 atoms, 12 k-points): from 19 s (bands at 11 k-points) to 50 s (bands at 42 k-points) on 16 vCPUs (Intel Xeon), summing to 1.9 min.", "r²SCAN+SOC single point with band energies (76 atoms, 12 k-points, with a search for the band edges over many further k-points): 8.4 min on 16 vCPUs (Intel Xeon).", "Together these used 3.0 vCPU-hours."]}}